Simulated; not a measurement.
{"formula": "CaAg4Sb2", "space_group": "R-3m", "property": "surface energy and work function", "of": {"face": "(1 0 -1 1)", "terminations": ["Ag, with Ag at 0.53 Å beneath it as cut", "Sb, with Ag at 0.47 Å beneath it as cut"]}, "method": {"name": "r²SCAN on a slab", "program": "dft", "known_error": "In our r²SCAN tests, work functions were 0.2 eV too low on average and up to 0.7 (37 faces of 16 crystals), and five elements' mean surface energies within 21% of measurement; compounds' are untested."}, "notes": ["The surface stress is rough: in our test on one face of a metal, it went from 0.8 to 1.9 N/m with the mesh and the thickness.", "The cut breaks 12.9 Ag–Sb (2.80 to 3.20 Å), 10.3 Ag–Ag (2.91 to 2.96 Å), 7.7 Ca–Ag (3.67 Å) and 5.1 Ca–Sb (3.26 Å) bonds per nm², for the two new faces together.", "The slab's two sides differ, so its energy and stress are their means, and any pair of numbers is in the order of the terminations.", "The slab is bare and stoichiometric. A learned potential (PET-OMat) chose its cut and starting positions, from which r²SCAN relaxed it, with its middle held. A reconstruction may have been missed, and no other thickness was tried.", "The values leave out spin–orbit coupling."], "values": {"mean_surface_energy_J_per_m2": 0.78, "work_function_eV": [4.08, 4.67], "mean_tensile_surface_stress_averaged_over_directions_N_per_m": 0.8, "outer_atoms_move_out_from_slab_middle_A": [{"Ag": -0.37}, {"Sb": 0.08}]}, "structure": {"cell": {"a": 4.72, "c": 24.356}, "sites": [["Ca", "3a", 0, 0, 0], ["Ag", "6c", 0, 0, 0.1429], ["Ag", "6c", 0, 0, 0.4342], ["Sb", "6c", 0, 0, 0.2596]], "relaxed_in": "r²SCAN", "starting_structure": "a guess, made by putting other elements into another crystal's structure, and relaxing or resizing it with learned potentials", "slab": {"atoms": 28, "thickness_A": 16.1, "surface_cell": {"a": 4.72, "b": 8.56, "gamma": 106.0}}}, "ground_state": {"method": "r²SCAN", "program": "dft", "energy_above_hull_meV_per_atom": 22, "magnetic_order": "none"}, "notes_on_the_results": {"notes": ["Another cut of this face gives 0.75 J/m², as the mean of its two sides.", "Another cut of this face gives 0.85 J/m²."]}, "run_times": {"this_property": ["The learned potential PET-OMat, first guess at the structure, which DFT may not use (7 atoms): 6 s on 4 vCPUs (AMD EPYC).", "The learned potential PET-OMat, screening and relaxations of candidate slabs, 3 runs (at most 112 atoms): from 36 s (1 face) to 5.2 min (14 faces) on 16 vCPUs (AMD EPYC), summing to 6.8 min.", "r²SCAN relaxation in a fixed cell, 6 runs (cell with vacuum): from 11 s (14 atoms, 64 k-points, 5 steps) to 4.2 min (56 atoms, 20 k-points, 8 steps) on 16 vCPUs, summing to 11 min.", "r²SCAN single point, 7 runs: from 44 s (14 atoms, 714 k-points) to 3.2 min (56 atoms, 42 k-points, cell with vacuum) on 16 vCPUs, summing to 11 min.", "r²SCAN single point, 4 runs: from 41 s (14 atoms, 144 k-points, cell with vacuum) to 2.4 min (7 atoms, 1,440 k-points) on 4 vCPUs (Intel Xeon), summing to 6.5 min.", "Together these used 8.2 vCPU-hours.", "These runs were for 6 cuts of its faces together."]}}